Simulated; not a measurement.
{"formula": "Sr3Ni4Si4", "space_group": "Immm", "property": "orbital make-up of the electronic states", "method": {"name": "r²SCAN, with Löwdin's projections of the states", "program": "our DFT code", "known_error": "In our tests on 61 crystals, our DFT code and VASP agreed within 0.05 eV on a centre and 1 point on a share nine times in ten, but another choice of orbitals often changes a share by 10 to 60% of itself, and typically moves a centre by 0.1 eV, or by 0.3 for an early metal's d and 0.7 for a metal's p."}, "notes": ["Our DFT code projects the states on free atoms' orbitals, made orthogonal by Löwdin's method, and our own script averages over energy, so counts and shares are approximate.", "A shell's centre is the mean energy of the middle 80% of its filled states, over all its element's atoms, and its marks are the means around their 10% and 90% points. Its count includes its share of the bonds, so a formally empty shell has one too.", "Energies are from the Fermi level, and states are counted down to −12 eV, or −17 for Si 3p. A shell may have gaps between its marks, so its centre is a mean and needn't be a level. Weight in a distant band can pull a mark far out, and the centre too.", "Densities of states are of both spins, and are converged to about 5%, except beside narrow peaks and in dips. Those at the Fermi level are averaged over about 0.1 eV, so beside a steep edge they take in its tail.", "The rest of the states lies in shells that aren't named, such as most elements' outer s, or in no orbital, as between the atoms. Most metals' empty p shells aren't projected on, so their neighbours' counts and shares take in part of that weight.", "The empty d shell of Sr is projected on for the shares, and not for the counts.", "The d shell of Sr is wide enough to take in part of the neighbours' states, so its weight at the Fermi level can be too high."], "structure": {"cell": {"a": 4.074, "b": 4.354, "c": 23.355}, "sites": [["Sr", "2a", 0, 0, 0], ["Sr", "4j", 0.5, 0, 0.1484], ["Ni", "4i", 0, 0, 0.2483], ["Ni", "4j", 0.5, 0, 0.398], ["Si", "4i", 0, 0, 0.4486], ["Si", "4j", 0.5, 0, 0.2956]], "relaxed_in": "r²SCAN", "starting_structure": "a calculated one from the Alexandria database"}, "values": {"filled_shells": {"Ni 3d": {"electrons_per_atom": 9.0, "centre_eV": -1.89, "lower_mark_eV": -3.2, "upper_mark_eV": -0.9}, "Si 3p": {"electrons_per_atom": 3.4, "centre_eV": -2.75, "lower_mark_eV": -4.9, "upper_mark_eV": -0.5}}, "states_at_the_fermi_level_per_eV_per_atom": 0.54, "mean_states_per_eV_per_atom_in_ranges_from_the_fermi_level": {"−1.5 to 0 eV": 0.9, "−0.3 to 0 eV": 0.58, "0 to 0.3 eV": 0.57, "0 to 1.5 eV": 0.46}, "shares_at_the_fermi_level_percent": {"Ni 3d": 38, "Si 3p": 34, "Sr 4d": 18, "the rest": 10}, "states_at_the_fermi_level_per_eV_per_atom_of_its_element": {"Sr 4d": 0.35, "Ni 3d": 0.56, "Si 3p": 0.51}}, "ground_state": {"method": "r²SCAN", "program": "our DFT code", "energy_above_hull_meV_per_atom": 94, "magnetic_order": "none"}, "notes_on_the_results": {"notes": ["Within 1.5 eV of the Fermi level the density of states, per eV and atom and averaged over about 0.1 eV, is highest (2.65) at the lower end of that range. Within 1.5 eV of the Fermi level it is lowest (0.36) at +1.10 eV."]}, "run_times": {"this_property": ["Our DFT code, r²SCAN single point with density of states, 2 runs (11 atoms, 9×9×9 k-mesh, 16×16×16 k-mesh for the density of states): 60 to 65 s each on 16 vCPUs (AMD EPYC).", "Of these, the runs added for the analysis of the shells (methods run: r²SCAN) used 17 vCPU-minutes.", "Of these, the runs added for the analysis of the Fermi level (methods run: r²SCAN) used 16 vCPU-minutes.", "A calculation may also rest on runs that weren't added for it."]}}